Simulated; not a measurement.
{"formula": "CuAlGeSe4", "space_group": "I-4", "property": "band gap under pressure", "method": {"name": "r²SCAN, from cells of slightly less and more volume with the shape and atoms relaxed, at 0 K", "program": "dft", "known_error": "In our tests of r²SCAN on nine mostly stiff crystals without moments, the gap's dE/d ln V was on average 1.0 eV from the measured one and its dE/dP 7 meV per GPa, though a soft crystal's error per GPa can be many times that."}, "notes": ["The remaining notes are on the crystal's structure and ground state.", "r²SCAN puts Cu's and Ag's filled d levels too high, so such a compound's gap is typically 0.6 to 1.1 eV too narrow, and can close."], "caution": "Some of these results are doubtful; see the notes after them.", "structure": {"cell": {"a": 5.526, "c": 10.735}, "sites": [["Cu", "2a", 0, 0, 0], ["Al", "2c", 0, 0.5, 0.25], ["Ge", "2b", 0, 0, 0.5], ["Se", "8g", 0.2359, 0.2582, 0.6312]], "relaxed_in": "r²SCAN", "starting_structure": "a calculated one from the Materials Project"}, "values": {"gap_slope_with_pressure_meV_per_GPa": null, "gap_slope_with_log_volume_eV": null, "least_direct_gap_slope_with_log_volume_eV": -2.84, "hydrostatic_bulk_modulus_GPa": 45.3}, "ground_state": {"method": "r²SCAN", "program": "dft", "energy_above_hull_meV_per_atom": 0, "band_gap_eV": 1.34, "magnetic_order": "none"}, "notes_on_the_results": {"notes": ["With 2% less and more volume (steps of 0.02 in ln V), and the shape and atoms relaxed, the pressure changes by +0.95 and −0.86 GPa, which is a bulk modulus of 45.3 GPa. Each 1% of volume changes a by 0.35% and c by 0.30%.", "The r²SCAN gap changes by +13 meV when squeezed and by −40 meV when stretched. Those make no single slope, as the bottom of the conduction bands moves to another k-point when squeezed. The squeezed side alone gives a dE/d ln V of −0.66 eV and the stretched side −2.02, and neither counts as a result.", "The least direct gap changes by +57 meV when squeezed and by −56 meV when stretched, so its dE/d ln V is −2.84 eV and its dE/dP is 62.7 meV per GPa."]}, "run_times": {"this_property": ["r²SCAN relaxation in a fixed cell, 7 runs (7 atoms, 245 k-points): from 7 s (1 step) to 15 s (4 steps) on 16 vCPUs (AMD EPYC), summing to 73 s.", "r²SCAN single point with band energies, 3 runs (7 atoms, bands at 24 k-points): from 10 s to 12 s (both of those: 4×4×4 k-mesh) on 4 vCPUs (AMD EPYC), summing to 33 s.", "Together these used 22 vCPU-minutes."]}}